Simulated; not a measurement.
{"formula": "TaS2", "space_group": "R-3m", "property": "electron–phonon coupling and superconductivity", "method": {"name": "An attempt at harmonic phonons and their coupling to the electrons by linear response in PBEsol, with spin–orbit coupling", "program": "dft", "known_error": "In our tests on 11 heavy superconductors it gave 0.4 to 3.4 times the measured transition temperatures, and typically 0.8 times."}, "notes": ["The second relaxation and the linear response have no dispersion forces.", "The second relaxation has no spin–orbit coupling.", "It's in PBEsol since we don't run r²SCAN's linear response with spin–orbit coupling."], "structure": {"cell": {"a": 3.364, "c": 18.243}, "sites": [["Ta", "3a", 0, 0, 0], ["S", "6c", 0, 0, 0.25]], "relaxed_in": "r²SCAN+rVV10", "starting_structure": "a calculated one from the Materials Project"}, "values": {"electron_phonon_coupling_lambda": null, "superconducting_temperature_K": null}, "ground_state": {"method": "r²SCAN+rVV10", "program": "dft", "energy_above_hull_meV_per_atom": 28, "magnetic_order": "none"}, "notes_on_the_results": {"notes": ["No value is given. In PBEsol it has an imaginary harmonic phonon, of 6.4i meV at q = (0.25, 0, 1) in the reciprocal axes of the cell that is given. The crystal may distort, or be held by its atoms' own motion, or the functional may be wrong. In that phonon, Ta has 66% of the atoms' mean square displacement and S 34%. That displacement is 72% in the plane of a and b and 28% along c. Of the mean square motion between Ta and its nearest neighbours (S), 9% is along the bonds and the rest across them. There were 2 runs, in which the phonons' mesh, the k-points and the Fermi surface's mesh stood for supercells of the following widths. At 12, 35 and 115 Å, some phonons came out imaginary between the calculated wavevectors. At 13, 40 and 120 Å, a calculated phonon was imaginary, at 6.4i meV. For the linear response, the crystal was first relaxed again in PBEsol, where its volume is 1.6% smaller and its cell's proportions change by 2%.", "The remaining notes are on the crystal's structure and ground state.", "The crystal lies 28 meV per atom above another structure of this formula, a measured one (COD 9007815) in space group P6_3/mmc."]}, "run_times": {"this_property": ["PBEsol single point (3 atoms, 196 k-points): 4 s on 4 vCPUs (AMD EPYC).", "PBEsol relaxation, 2 runs (3 atoms): 10 s (722 k-points, 8 steps) and 14 s (4,000 k-points, 7 steps) on 4 vCPUs (AMD EPYC).", "PBEsol+SOC DFPT electron–phonon coupling with its ground state, Boltzmann resistivity and Eliashberg equations, completed despite an imaginary phonon (3 atoms, 972 k-points, 36-point q-mesh, 36,000-point fine k- and q-mesh): 53 min on 60 vCPUs (Intel Xeon).", "PBEsol+SOC DFPT electron–phonon coupling with its ground state, Boltzmann resistivity and Eliashberg equations, stopped early after an imaginary phonon (3 atoms, 864 k-points, 32-point q-mesh): 73 s on 60 vCPUs (Intel Xeon).", "Together these used 54 vCPU-hours."]}}